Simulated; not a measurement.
{"formula": "BaMgPdAu", "space_group": "R3m", "property": "optical response and colour of a metal", "method": {"name": "r²SCAN", "program": "dft", "known_error": "In our tests on 21 metals, its reflectance near 633 nm missed the measured one by 4 percentage points in the median, but by 19 to 28 in copper, TiN and AuAl₂, and in an earlier test by 38 in VN."}, "notes": ["The spectrum is that of independent particles, without local fields or spin–orbit coupling. The free electrons' damping isn't calculated, but taken as 0.1 eV. The transitions between bands are smeared by 0.1 eV, and their lifetimes, which would smooth peaks and dips, are left out.", "A reflectance is a flat surface's at normal incidence, and the colour is that of its mirror reflection in daylight. They and ε are means over polarisations. The film is free-standing and has that mean ε, and the sunlight is AM1.5G. The sphere is far smaller than the wavelength, and a value for a range is a mean over photon energy.", "r²SCAN puts the filled d bands of Au too high, so any transitions from them begin too low, in a true metal by some tenths of an eV.", "The lowest plasmon is taken as the first energy at which ε₁ rises through zero with an ε₂ under 2, or under 5 if that zero is sharp. The strongest peak of energy loss can lie far higher."], "structure": {"cell": {"a": 4.632, "c": 16.822}, "sites": [["Ba", "3a", 0, 0, 0], ["Mg", "3a", 0, 0, 0.496], ["Pd", "3a", 0, 0, 0.802], ["Au", "3a", 0, 0, 0.2007]], "relaxed_in": "r²SCAN", "starting_structure": "a calculated one from the Alexandria database"}, "values": {"unscreened_plasma_energy_of_free_electrons_eV": 4.02, "least_unscreened_plasma_energy_over_polarisations_eV": 2.67, "polarisation_of_plasmon_and_onset": "across c", "lowest_plasmon_eV": 6.86, "interband_onset_eV": null, "reflectance_percent": {"450 nm": 45, "550 nm": 56, "633 nm": 58, "650 nm": 58}, "permittivity_at_633_nm": {"ε1": -6.9, "ε2": 10}, "interband_ε2": {"0.5 eV": 44, "0.75 eV": 44, "1 eV": 31, "1.25 eV": 22, "1.5 eV": 16, "2 eV": 9.6, "3 eV": 8.0, "5 eV": 3.1}, "plasmonic_quality_−ε1/ε2_at_633_nm": 0.66, "colour_CIELAB": {"L*": 79, "a*": 0, "b*": 10, "C*": 10}, "sunlight_absorbed_by_an_opaque_piece_percent": 41, "daylight_through_a_10_nm_film_percent": 46, "width_of_hyperbolic_range_eV": 0.0, "absorption_of_a_small_sphere_in_water_um2_per_um3": {"400 to 700 nm": 27, "700 to 1350 nm": 6.8}, "mean_interband_ε2_from_800_to_2500_nm": 32}, "ground_state": {"method": "r²SCAN", "program": "dft", "energy_above_hull_meV_per_atom": 82, "magnetic_order": "none"}, "notes_on_the_results": {"notes": ["The free electrons' plasma energy is 4.02 eV (4.5 across c and 2.7 along c). The plasmon is given for light polarised across c, where the crystal conducts best. With the transitions between bands, the lowest plasmon lies at 6.86 eV, where that polarisation's ε₁ rises through zero and ε₂, with the free electrons' part, is 1.8. By axis, the lowest plasmons are: 6.86 eV across c and none under 8 eV (a zero at 0.61 eV is too damped) along c.", "Up to 8 eV, the mean ε₂ of the transitions between bands has a local peak of 49 at 0.6 eV. For light polarised across c, the ε₂ of the transitions between bands is already over 1 at 0.3 eV, the lowest energy that is looked at, so no onset is given. A clear window, in which it stays under 1 just above the plasmon, is looked for only where the plasmon lies under 5 eV.", "At 633 nm, by axis, ε is −12 + 12i across c and 2.8 + 7.8i along c. Depending on the polarisation, it reflects 70% across c and 33% along c, a contrast of 37 points.", "Between 0.5 and 5 eV, a small sphere of it in water absorbs with its most prominent peak at 4.28 eV, where its cross-section for each volume is 97 μm² per μm³ and ε is −2.1 + 3.0i for the polarisation that absorbs most. The sphere's plasmon needs ε₁ near −3.5 and a small ε₂.", "From 1.61 eV to 3.05 eV, ε₁ is negative for one polarisation and positive for another, and that is the widest of several such stretches. But to count as hyperbolic it has to be larger in size than ε₂ in both, and no such range is 0.05 eV wide. Within that stretch it comes nearest at 2.20 eV, where ε is −8.8 + 7.1i across c and 4.5 + 8.3i along c."]}, "run_times": {"this_property": ["r²SCAN single point with independent-particle optics (4 atoms, 675 k-points, 70 bands, k·p interpolation between the k-points): 72 s on 4 vCPUs (AMD EPYC)."]}}